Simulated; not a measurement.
{"formula": "Rb3Sb2Br9", "space_group": "P-3m1", "property": "lattice thermal conductivity", "of": {"temperature_K": 300}, "method": {"name": "harmonic phonons by finite displacements in r²SCAN+rVV10", "program": "Our DFT code for the forces and phonopy 4.13 for the interpolation, with our own scripts for the force constants and sums", "known_error": "In our tests of r²SCAN, 11 of 136 crystals with a measured structure had an imaginary mode, and in 7 crystals whose lowest mode was at 20i to 73i cm⁻¹, VASP's lay within 9 cm⁻¹ of it."}, "notes": ["The values leave out spin–orbit coupling.", "The remaining notes are on the crystal's structure and ground state.", "A real form can lie above another if it is made at high pressure or temperature. DFT can also misrank two forms, as r²SCAN puts rutile above anatase, and hcp Co above bcc.", "The gap of a halide in r²SCAN+rVV10 is typically 25 to 35% too narrow, by our tests.", "With spin–orbit coupling a gap in r²SCAN+rVV10 is usually too narrow, so it needn't be nearer the real one than the gap without."], "caution": "Some of these results are doubtful; see the notes after them.", "structure": {"cell": {"a": 7.736, "c": 9.597}, "sites": [["Rb", "1a", 0, 0, 0], ["Rb", "2d", "1/3", "2/3", 0.3329], ["Sb", "2d", "1/3", "2/3", 0.8072], ["Br", "3e", 0.5, 0, 0], ["Br", "6i", 0.1658, 0.8342, 0.6582]], "relaxed_in": "r²SCAN+rVV10", "starting_structure": "a calculated one from the Materials Project"}, "values": {"conductivity_W_per_m_K": null}, "ground_state": {"method": "r²SCAN+rVV10", "program": "our DFT code", "energy_above_hull_meV_per_atom": 14, "magnetic_order": "none"}, "notes_on_the_results": {"notes": ["No conductivity was calculated, since the Boltzmann equation needs every phonon to be real.", "There are imaginary modes at 4 of the 4 wavevectors that were calculated. The lowest calculated mode is 29i cm⁻¹ at A. It has 100% of its kinetic energy on Br. Br moves furthest. So the crystal would distort at 0 K, unless zero-point motion prevents it. Heat can make such a structure stable, which harmonic phonons can't show.", "The remaining notes are on the crystal's structure and ground state.", "The crystal lies 14 meV per atom above another structure of this formula, one from the Materials Project in space group P2_1/c."]}, "run_times": {"this_property": ["Our DFT code, r²SCAN+rVV10 single point (14 atoms, 4×4×4 k-mesh): 27 s on 4 vCPUs (AMD EPYC).", "Our DFT code, r²SCAN+rVV10 single point, 47 runs: from 8 s (14 atoms, 4×4×4 k-mesh) to 42 s (28 atoms, 32 k-points) on 16 vCPUs (AMD EPYC), summing to 17 min.", "Our DFT code, r²SCAN DFPT permittivity and Born charges with their ground state (14 atoms, 36 k-points, further k-points of its own for the field's response): 12 s on 16 vCPUs (AMD EPYC).", "phonopy, phonon spectrum and thermal properties from given force constants (14 atoms): 3 s on 4 vCPUs (AMD EPYC).", "phonopy, phonon density of states from given force constants (14 atoms): 3 s on 4 vCPUs (AMD EPYC).", "Together these used 4.7 vCPU-hours."]}}